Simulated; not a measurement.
{"formula": "Ca12Cu6Ga", "space_group": "Im-3", "property": "orbital make-up of the electronic states", "method": {"name": "r²SCAN, with Löwdin's projections of the states", "program": "our DFT code", "known_error": "In our tests on 61 crystals, our DFT code and VASP agreed within 0.05 eV on a centre and 1 point on a share nine times in ten, but another choice of orbitals often changes a share by 10 to 60% of itself, and typically moves a centre by 0.1 eV, or by 0.3 for an early metal's d and 0.7 for a metal's p."}, "notes": ["Our DFT code projects the states on free atoms' orbitals, made orthogonal by Löwdin's method, and our own script averages over energy, so counts and shares are approximate.", "A shell's centre is the mean energy of the middle 80% of its filled states, over all its element's atoms, and its marks are the means around their 10% and 90% points. Its count includes its share of the bonds, so a formally empty shell has one too.", "Energies are from the Fermi level, and states are counted down to −12 eV, or −17 for Ga 4s and Ga 4p. A shell may have gaps between its marks, so its centre is a mean and needn't be a level. Weight in a distant band can pull a mark far out, and the centre too.", "Densities of states are of both spins, and are converged to about 5%, except beside narrow peaks and in dips. Those at the Fermi level are averaged over about 0.1 eV, so beside a steep edge they take in its tail.", "The rest of the states lies in shells that aren't named, such as most elements' outer s, or in no orbital, as between the atoms. Most metals' empty p shells aren't projected on, so their neighbours' counts and shares take in part of that weight.", "The empty d shell of Ca is projected on for the shares, and not for the counts.", "The d shell of Ca is wide enough to take in part of the neighbours' states, so its weight at the Fermi level can be too high."], "structure": {"cell": {"a": 10.212}, "sites": [["Ca", "24g", 0, 0.1827, 0.2965], ["Cu", "12e", 0.1161, 0, 0.5], ["Ga", "2a", 0, 0, 0]], "relaxed_in": "r²SCAN", "starting_structure": "a calculated one from the Alexandria database"}, "values": {"filled_shells": {"Cu 3d": {"electrons_per_atom": 9.9, "centre_eV": -3.04, "lower_mark_eV": -3.5, "upper_mark_eV": -2.5}, "Ga 4s": {"electrons_per_atom": 1.7, "centre_eV": -5.41, "lower_mark_eV": -5.9, "upper_mark_eV": -2.7}, "Ga 4p": {"electrons_per_atom": 3.7, "centre_eV": -0.93, "lower_mark_eV": -2.1, "upper_mark_eV": -0.2}}, "states_at_the_fermi_level_per_eV_per_atom": 0.76, "mean_states_per_eV_per_atom_in_ranges_from_the_fermi_level": {"−1.5 to 0 eV": 0.49, "−0.3 to 0 eV": 0.66, "0 to 0.3 eV": 0.85, "0 to 1.5 eV": 0.72}, "shares_at_the_fermi_level_percent": {"Ca 3d": 51, "Ga 4p": 9, "Cu 3d": 2, "the rest": 38}, "states_at_the_fermi_level_per_eV_per_atom_of_its_element": {"Ca 3d": 0.62, "Cu 3d": 0.051, "Ga 4s": 0.005, "Ga 4p": 1.23}}, "ground_state": {"method": "r²SCAN", "program": "our DFT code", "energy_above_hull_meV_per_atom": 60, "magnetic_order": "none"}, "notes_on_the_results": {"notes": ["Within 1.5 eV of the Fermi level the density of states, per eV and atom and averaged over about 0.1 eV, is highest (1.08) at the upper end of that range. Within 1.5 eV of the Fermi level it is lowest (0.24) at +0.95 eV."]}, "run_times": {"this_property": ["Our DFT code, r²SCAN single point with density of states, 2 runs (19 atoms, 5×5×5 k-mesh, 9×9×9 k-mesh for the density of states): 38 to 73 s each on 16 vCPUs (Intel Xeon).", "Of these, the runs added for the analysis of the shells (methods run: r²SCAN) used 19 vCPU-minutes.", "Of these, the runs added for the analysis of the Fermi level (methods run: r²SCAN) used 10 vCPU-minutes.", "A calculation may also rest on runs that weren't added for it."]}}